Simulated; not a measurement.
{"formula": "W3MoCr4", "space_group": "P4/mmm", "property": "relaxed structure and formation energy", "method": {"name": "r²SCAN", "program": "dft", "known_error": "On magnetic metals in our tests, it missed measured formation enthalpies by 0.08 eV per atom and volumes by 2% on average. Its competing phases and elements may have used any of our builds. Put on one zero, their energies agreed within 0.13 meV per atom in nine of ten, but about one magnetic run in fifty ended in another state."}, "notes": ["A learned potential took the relaxation's first steps, and DFT finished it. No distortion of lower symmetry was looked for, except any that an order of spins or orbitals brings, so the crystal may be unstable against one.", "The values with spin–orbit coupling rest on a further run, with no atom moved and the spins started along c. All the others leave it out.", "The hull is built from a list of measured and predicted phases of these elements, in the same method. Most of those were relaxed by a learned potential and then loosely by DFT, which in a few left the potential's cell as it was.", "In our tests the cohesive energies of 22 transition metals missed by 0.4 eV per atom on average, and a compound carries its elements' errors in proportion.", "The states at the Fermi level are averaged over about 0.1 eV.", "A label such as W1 counts that element's sites, in the structure's order.", "The formation energy is relative to bcc W, bcc Mo and antiferromagnetic bcc Cr.", "Our list of phases has no other structure of this formula, so none was compared.", "r²SCAN puts the magnetic metals Cr, Fe and Co too low in energy beside many of their compounds, so one that has been made can seem unstable, most of all where that element is among its competing phases. In our tests, the formation energies of CoSb, Co₂P, Zr₂Co, HfCo₂, FeGe, FeSi and Cr₃Si lay about 0.1 to 0.2 eV per atom above measured ones, but those of Pt's alloys with Cr or Fe (CrPt₃, FePt, FePt₃ and Fe₃Pt) lay about as far below."], "caution": "Some of these results are doubtful; see the notes after them.", "structure": {"cell": {"a": 3.009, "c": 12.046}, "sites": [["W", "1a", 0, 0, 0], ["W", "2g", 0, 0, 0.2501], ["Mo", "1b", 0, 0, 0.5], ["Cr", "2h", 0.5, 0.5, 0.125], ["Cr", "2h", 0.5, 0.5, 0.3754]], "relaxed_in": "r²SCAN", "before_relaxation": {"source": "a calculated one from the Alexandria database", "space_group": "P4/mmm", "cell": {"a": 3.028, "c": 12.111}, "sites": [["W", "1a", 0, 0, 0], ["W", "2g", 0, 0, 0.2503], ["Mo", "1b", 0, 0, 0.5], ["Cr", "2h", 0.5, 0.5, 0.1251], ["Cr", "2h", 0.5, 0.5, 0.3756]]}}, "values": {"formation_energy_eV_per_atom": 0.155, "energy_above_hull_meV_per_atom": 157, "cohesive_energy_eV_per_atom": 5.28, "band_gap_eV": 0.0, "states_at_fermi_level_per_eV_per_atom": 0.47, "unenhanced_sommerfeld_coefficient_mJ_per_K2_per_mol_of_atoms": 1.12, "density_g_per_cm3": 13.02, "volume_Å3_per_atom": 13.64, "magnetic_order": "ferrimagnetic", "kind_of_order_is_decided_in_this_method": false, "net_moment_μB_per_formula_unit": 0.34, "formation_energy_with_spin_orbit_eV_per_atom": 0.161, "band_gap_with_spin_orbit_eV": 0.0, "states_at_fermi_level_with_spin_orbit_per_eV_per_atom": 0.44, "dimensions_of_bonding": 3, "is_polar": false, "nearest_neighbours_Å": {"Mo–Cr": 2.6, "W–Cr": 2.61}, "neighbours": {"W1": "8 Cr at 2.61 Å and 6 W at 3.01 Å", "W2": "8 Cr at 2.61 Å, 5 W at 3.01 Å and 1 Mo at 3.01 Å", "Mo": "8 Cr at 2.60 Å, 4 Mo at 3.01 Å and 2 W at 3.01 Å", "Cr1": "8 W at 2.61 Å and 6 Cr (5 at 3.01 and 1 at 3.02 Å)", "Cr2": "4 Mo at 2.60 Å, 4 W at 2.61 Å and 6 Cr (1 at 3.00, 4 at 3.01 and 1 at 3.02 Å)"}, "lowest_mixture_of_other_formulas": [{"formula": "Cr", "share_of_atoms": 0.5}, {"formula": "W7Mo", "space_group": "R-3m", "share_of_atoms": 0.333, "formation_energy_eV_per_atom": -0.003, "structure_is_from": "Alexandria"}, {"formula": "WMo", "space_group": "Pm-3m", "share_of_atoms": 0.167, "formation_energy_eV_per_atom": -0.008, "structure_is_from": "OQMD"}], "energy_above_that_mixture_meV_per_atom": 157}, "notes_on_the_results": {"notes": ["The magnetic order is undecided, since the lowest states are too close to rank with confidence. DFT often gives a metal weak moments that the real one lacks, so this one's may not be real."]}, "run_times": {"relaxation_and_ground_state": ["The learned potential PET-OMat, first guess at the structure, which DFT may not use (8 atoms): 9 s on 4 vCPUs (AMD EPYC).", "r²SCAN single point, 18 runs (spin-polarised): from 32 s (8 atoms, 98 k-points) to 5.2 min (16 atoms, 128 k-points, light settings) on 4 vCPUs (AMD EPYC), summing to 37 min.", "r²SCAN single point, 5 runs (16 atoms, 128 k-points, spin-polarised, light settings): 33 s to 1.7 min each on 16 vCPUs, summing to 5.9 min.", "r²SCAN relaxation, 6 runs (8 atoms): from 11 s (768 k-points, 4 steps) to 21 s (288 k-points, spin-polarised, 7 steps) on 16 vCPUs (AMD EPYC), summing to 92 s.", "r²SCAN relaxation (8 atoms, 324 k-points, 4 steps): 16 s on 4 vCPUs (AMD EPYC).", "r²SCAN single point, 18 runs (8 atoms): from 7 s (256 k-points, light settings) to 30 s (768 k-points, spin-polarised) on 4 vCPUs (AMD EPYC), summing to 5.5 min.", "r²SCAN single point with band energies (8 atoms, 768 k-points, bands at 207 k-points, spin-polarised): 15 s on 16 vCPUs (AMD EPYC).", "r²SCAN single point with density of states (8 atoms, 200 k-points, 1,600-point k-mesh for the density of states, spin-polarised): 11 s on 16 vCPUs (AMD EPYC).", "r²SCAN+SOC single point with density of states (8 atoms, 200 k-points, 1,600-point k-mesh for the density of states): 34 s on 16 vCPUs (AMD EPYC).", "Together these used 5.1 vCPU-hours."]}}